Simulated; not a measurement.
{"formula": "LaYH2Cl4", "space_group": "P-6m2", "property": "orbital make-up of the electronic states", "method": {"name": "r²SCAN+rVV10, with Löwdin's projections of the states", "program": "our DFT code", "known_error": "In our tests on 61 crystals, our DFT code and VASP agreed within 0.05 eV on a centre and 1 point on a share nine times in ten, but another choice of orbitals often changes a share by 10 to 60% of itself, and typically moves a centre by 0.1 eV, or by 0.3 for an early metal's d and 0.7 for a metal's p."}, "notes": ["Our DFT code projects the states on free atoms' orbitals, made orthogonal by Löwdin's method, and our own script averages over energy, so counts and shares are approximate.", "A shell's centre is the mean energy of the middle 80% of its filled states, over all its element's atoms, and its marks are the means around their 10% and 90% points. Its count includes its share of the bonds, so a formally empty shell has one too.", "The shares of the highest filled and the lowest empty state are means over any states that are degenerate with them. Those within 0.3 eV can differ, since a flatter band nearby can outweigh that state.", "The rest of the states lies in shells that aren't named, such as most elements' outer s, or in no orbital, as between the atoms. Most metals' empty p shells aren't projected on, so their neighbours' counts and shares take in part of that weight.", "The d shells of La and Y are wide enough to take in part of the neighbours' states, so their weight in the filled states can be too high.", "The f shell of La is empty in the free atom, so its count is mixed in from other states, and its weight in the filled states depends much on the projection.", "r²SCAN puts the empty f levels of La too low, so their share of the lowest empty states can be too high.", "The remaining notes are on the crystal's structure and ground state.", "The gap of a halide in r²SCAN+rVV10 is typically 25 to 35% too narrow, by our tests."], "structure": {"cell": {"a": 3.884, "c": 12.918}, "sites": [["La", "1a", 0, 0, 0], ["Y", "1b", 0, 0, 0.5], ["H", "1c", "1/3", "2/3", 0], ["H", "1f", "2/3", "1/3", 0.5], ["Cl", "2h", "1/3", "2/3", 0.3682], ["Cl", "2i", "2/3", "1/3", 0.1422]], "relaxed_in": "r²SCAN+rVV10", "starting_structure": "a calculated one from the Open Quantum Materials Database"}, "values": {"filled_shells": {"La 5d": {"electrons_per_atom": 1.8, "centre_eV": null, "lower_mark_eV": null, "upper_mark_eV": -0.8}, "La 4f": {"electrons_per_atom": 0.2, "centre_eV": -1.36, "lower_mark_eV": -2.5, "upper_mark_eV": -0.7}, "Y 4d": {"electrons_per_atom": 1.7, "centre_eV": null, "lower_mark_eV": null, "upper_mark_eV": -0.4}, "H 1s": {"electrons_per_atom": 1.1, "centre_eV": -1.4, "lower_mark_eV": -3.7, "upper_mark_eV": -0.3}, "Cl 3p": {"electrons_per_atom": 5.4, "centre_eV": -2.15, "lower_mark_eV": -3.3, "upper_mark_eV": -1.2}}, "shares_within_0.3_eV_of_the_valence_band_top_percent": {"Cl 3p": 46, "H 1s": 37, "Y 4d": 14, "the rest": 3}, "shares_within_0.3_eV_of_the_conduction_band_bottom_percent": {"La 4f": 71, "La 5d": 21, "Cl 3p": 3, "Y 4d": 1, "the rest": 3}, "shares_of_the_highest_filled_state_percent": {"Cl 3p": 50, "H 1s": 38, "Y 4d": 7, "the rest": 5}, "shares_of_the_lowest_empty_state_percent": {"La 5d": 41, "La 4f": 35, "Cl 3p": 6, "Y 4d": 5, "H 1s": 1, "the rest": 11}}, "ground_state": {"method": "r²SCAN+rVV10", "program": "our DFT code", "energy_above_hull_meV_per_atom": 44, "magnetic_order": "none"}, "notes_on_the_results": {"notes": ["Part of La 5d lies far down, among the s bands, which pull its lower mark down to −12.3 eV, and can pull its centre too, which comes out at −2.92 eV, so neither is given as a value.", "Part of Y 4d lies far down, among the s bands, which pull its lower mark down to −10.7 eV, and can pull its centre too, which comes out at −2.61 eV, so neither is given as a value.", "Energies are from the valence-band top, and states are counted down to −12 eV, or −17 for La 5d, Y 4d and Cl 3p. A shell may have gaps between its marks, so its centre is a mean and needn't be a level. Weight in a distant band can pull a mark far out, and the centre too."]}, "run_times": {"this_property": ["Our DFT code, r²SCAN+rVV10 single point with density of states (8 atoms, 192 k-points, 1,445-point k-mesh for the density of states): 13 s on 16 vCPUs (Intel Xeon)."]}}